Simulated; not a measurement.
{"formula": "Li4CrVTe2O12", "space_group": "P1", "property": "relaxed structure and formation energy", "method": {"name": "r²SCAN", "program": "dft", "known_error": "On oxides and halides in our tests, it missed measured formation enthalpies by 0.07 eV per atom and volumes by 1% on average. Its competing phases and elements may have used any of our builds. Put on one zero, their energies agreed within 0.13 meV per atom in nine of ten, but about one magnetic run in fifty ended in another state."}, "notes": ["A learned potential took the relaxation's first steps, and DFT finished it. No distortion of lower symmetry was looked for, except any that an order of spins or orbitals brings, so the crystal may be unstable against one.", "The values with spin–orbit coupling rest on a further run, with no atom moved and the spins started along c. All the others leave it out.", "The hull is built from a list of measured and predicted phases of these elements, in the same method. Most of those were relaxed by a learned potential and then loosely by DFT, which in a few left the potential's cell as it was.", "In our tests the cohesive energies of 22 transition metals missed by 0.4 eV per atom on average, and a compound carries its elements' errors in proportion.", "A label such as Li1 counts that element's sites, in the structure's order.", "Our list of phases has no other structure of this formula, so none was compared.", "The relaxed crystal is itself among the listed phases, one from the Materials Project.", "r²SCAN can choose the wrong magnetic order, or give one to a crystal that really has none."], "caution": "Some of these results are doubtful; see the notes after them.", "values": {"formation_energy_eV_per_atom": -1.882, "energy_above_hull_meV_per_atom": 56, "cohesive_energy_eV_per_atom": 4.54, "band_gap_eV": 0.43, "density_g_per_cm3": 4.96, "volume_Å3_per_atom": 9.68, "magnetic_order": "ferromagnetic", "kind_of_order_is_decided_in_this_method": false, "net_moment_μB_per_formula_unit": 3.0, "formation_energy_with_spin_orbit_eV_per_atom": -1.875, "band_gap_with_spin_orbit_eV": 0.43, "dimensions_of_bonding": 3, "is_polar": true, "nearest_neighbours_Å": {"V–O": 1.74, "Te–O": 1.88, "Li–O": 1.92, "Cr–O": 1.95}, "neighbours": {"Li1, Li2 and Li4": "6 O at 1.92 to 2.38 Å [LiO₆ octahedron, uneven bonds, angles 70 to 117°]", "Li3": "6 O at 1.94 to 2.16 Å [LiO₆ octahedron, uneven bonds, angles 79 to 112°]", "Cr": "6 O at 1.95 to 2.02 Å [CrO₆ octahedron, angles 84 to 97°]", "V": "6 O (3 at 1.74 to 1.79 and 3 at 2.01 to 2.06 Å) [VO₆ octahedron, uneven bonds, angles 81 to 99°]", "Te1 and Te2": "6 O at 1.88 to 2.12 Å", "O1, O2 and O9": "1 Te at 1.88 to 1.89 Å, 2 Li at 1.94 to 2.23 Å and 1 V at 2.01 to 2.06 Å", "O3, O6, O7, O8 and O11": "1 Te at 1.88 to 1.91 Å, 2 Li at 1.92 to 2.20 Å and 1 Cr at 1.95 to 2.02 Å", "O4": "1 Te at 1.91 Å, 2 Li at 1.94 and 2.23 Å and 1 Cr at 1.95 Å", "O5 and O12": "1 V at 1.74 to 1.77 Å, 1 Te at 2.06 to 2.12 Å and 2 Li (1 at 2.06 to 2.07 and 1 at 2.33 to 2.38 Å)", "O10": "1 V at 1.79 Å, 1 Te at 2.04 Å and 2 Li at 2.07 and 2.30 Å"}, "shortest_distances_of_other_pairs_Å": {"Li–Cr": 2.7, "Li–V": 2.92, "Li–Li": 3.44}, "lowest_mixture_of_other_formulas": [{"formula": "Li2TeO4", "space_group": "P4_122", "share_of_atoms": 0.525, "formation_energy_eV_per_atom": -1.68, "structure_is_from": "the Materials Project"}, {"formula": "LiVO3", "space_group": "C2/c", "share_of_atoms": 0.25, "formation_energy_eV_per_atom": -2.531, "structure_is_from": "the Materials Project"}, {"formula": "Cr2TeO6", "space_group": "P4_2/mnm", "share_of_atoms": 0.225, "formation_energy_eV_per_atom": -1.886}], "energy_above_that_mixture_meV_per_atom": 56}, "structure": {"cell": {"a": 5.018, "b": 5.294, "c": 7.309, "alpha": 94.05, "beta": 89.99, "gamma": 90.25}, "sites": [["Li", "1a", 0, 0, 0], ["Li", "1a", 0.0001, 0.0195, 0.5087], ["Li", "1a", 0.495, 0.4962, 0.517], ["Li", "1a", 0.5004, 0.5158, 0.9882], ["Cr", "1a", 0.4999, 0.0832, 0.7136], ["V", "1a", 0.0008, 0.5662, 0.2258], ["Te", "1a", 0.0062, 0.5882, 0.7229], ["Te", "1a", 0.4954, 0.0721, 0.2123], ["O", "1a", 0.1276, 0.609, 0.9688], ["O", "1a", 0.1717, 0.9111, 0.2695], ["O", "1a", 0.1897, 0.2909, 0.6396], ["O", "1a", 0.3004, 0.7774, 0.6369], ["O", "1a", 0.3043, 0.4123, 0.2694], ["O", "1a", 0.3738, 0.1165, 0.9708], ["O", "1a", 0.6258, 0.1111, 0.4533], ["O", "1a", 0.6827, 0.417, 0.762], ["O", "1a", 0.6956, 0.7841, 0.1362], ["O", "1a", 0.8074, 0.2949, 0.1453], ["O", "1a", 0.8299, 0.9072, 0.7607], ["O", "1a", 0.8762, 0.5978, 0.4478]], "relaxed_in": "r²SCAN", "before_relaxation": {"source": "a calculated one from the Alexandria database", "space_group": "P1", "cell": {"a": 5.103, "b": 5.371, "c": 7.433, "alpha": 93.86, "beta": 90.01, "gamma": 90.22}, "sites": [["Li", "1a", 0, 0, 0], ["Li", "1a", 0.0007, 0.0136, 0.5092], ["Li", "1a", 0.4964, 0.492, 0.5159], ["Li", "1a", 0.5027, 0.5125, 0.99], ["Cr", "1a", 0.5004, 0.0776, 0.7154], ["V", "1a", 0.0016, 0.5674, 0.2248], ["Te", "1a", 0.0066, 0.5828, 0.7231], ["Te", "1a", 0.4974, 0.0709, 0.2138], ["O", "1a", 0.1268, 0.6031, 0.97], ["O", "1a", 0.1753, 0.9045, 0.2705], ["O", "1a", 0.1895, 0.2863, 0.6412], ["O", "1a", 0.2996, 0.7711, 0.638], ["O", "1a", 0.3059, 0.4065, 0.2702], ["O", "1a", 0.3744, 0.1121, 0.9734], ["O", "1a", 0.6265, 0.1071, 0.454], ["O", "1a", 0.6834, 0.4136, 0.7623], ["O", "1a", 0.6988, 0.7821, 0.1374], ["O", "1a", 0.8062, 0.2913, 0.1451], ["O", "1a", 0.8333, 0.9019, 0.7609], ["O", "1a", 0.8779, 0.5942, 0.4491]]}}, "notes_on_the_results": {"notes": ["Through its 6 O, each Li shares faces with 0 to 1 Cr, 0 to 1 V and 0 to 1 Te, edges with 0 to 2 Cr, 0 to 2 V and 0 to 3 Te, and corners with 6 Li (Li–O–Li 117 to 127°), 0 to 2 Cr, 0 to 2 V and 0 to 3 Te. Through its 6 O, Cr shares a face with 1 Li, edges with 3 Li, and corners with 3 Li and 6 Te. Through its 6 O, V shares a face with 1 Li, edges with 3 Li, and corners with 3 Li and 6 Te. Through its 6 O, Te1 shares a face with 1 Li, edges with 3 Li, and corners with 3 Li, 4 Cr and 2 V. Through its 6 O, Te2 shares a face with 1 Li, edges with 3 Li, and corners with 3 Li, 2 Cr and 4 V.", "The formation energy is relative to bcc Li, antiferromagnetic bcc Cr, bcc V, trigonal Te and O₂ molecules.", "The magnetic order is undecided, since the lowest states are too close to rank with confidence.", "Whether the band gap is direct is left open, since the calculated cell is nearly 2 copies of a smaller one, whose bands it folds together.", "Without a U, the gap in r²SCAN of a compound with moments on an open d shell can be several times too narrow."]}, "run_times": {"relaxation_and_ground_state": ["The learned potential PET-OMat, first guess at the structure, which DFT may not use (20 atoms): 9 s on 4 vCPUs (AMD EPYC).", "r²SCAN single point, 15 runs (spin-polarised): from 16 s (20 atoms, 64 k-points, light settings) to 1.8 min (80 atoms, 48 k-points) on 16 vCPUs, summing to 11 min.", "r²SCAN single point (20 atoms, 64 k-points, light settings): 23 s on 4 vCPUs (Intel Xeon).", "r²SCAN relaxation (20 atoms, 90 k-points, spin-polarised, 7 steps): 58 s on 16 vCPUs (Intel Xeon).", "r²SCAN single point with band energies, 4 runs (20 atoms, spin-polarised): from 32 s (64 k-points, bands at 18 k-points) to 3.0 min (192 k-points, bands at 346 k-points) on 16 vCPUs, summing to 6.1 min.", "r²SCAN+SOC single point with band energies (20 atoms, 64 k-points, bands at 18 k-points): 61 s on 16 vCPUs (Intel Xeon).", "Together these used 5.2 vCPU-hours."]}}